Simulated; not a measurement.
{"formula": "MgGaAlF6", "space_group": "P312", "property": "band gap", "method": {"name": "HSE06, without phonons or spin–orbit coupling, but for the values that name the coupling", "program": "dft"}, "notes": ["HSE06's band edges were sought on its k-mesh, at points where the ground state's bands lie at or near their edges, and where its own levels pointed to a narrower gap. So a place that symmetry doesn't fix is usually taken from those bands, and is only rough.", "Coordinates of k are in the reciprocal axes of the conventional cell."], "values": {"band_gap_eV": 5.87, "gap_type": "indirect", "valence_top_at": "near k = (0.33, 0.33, 0.19)", "conduction_bottom_at": "M", "least_direct_gap_eV": 6.06, "least_direct_gap_at": "M", "band_gap_with_spin_orbit_eV": 5.87}, "structure": {"cell": {"a": 5.104, "c": 5.622}, "sites": [["Mg", "1a", 0, 0, 0], ["Ga", "1d", "1/3", "2/3", 0.5], ["Al", "1e", "2/3", "1/3", 0], ["F", "6l", 0.3584, 0.0553, 0.8185]], "relaxed_in": "r²SCAN", "starting_structure": "a calculated one from the Alexandria database"}, "ground_state": {"method": "r²SCAN", "program": "dft", "energy_above_hull_meV_per_atom": 123, "band_gap_eV": 5.06, "magnetic_order": "none"}, "notes_on_the_results": {"notes": ["Spin–orbit coupling doesn't change the gap in r²SCAN on this structure, and so is taken not to change HSE06's."], "on_the_method": {"known_error": "In our tests on ten ionic halides to which it gave 4 to 6 eV, HSE06 was 1.1 to 2.6 eV narrower than the measured band gap."}}, "run_times": {"this_property": ["HSE06 single point with band energies (9 atoms, 4×4×4 k-mesh, bands at 1 k-point): 13 s on 16 vCPUs (AMD EPYC).", "r²SCAN+SOC single point with band energies (9 atoms, 81 k-points, with a search for the band edges over many further k-points): 15 s on 16 vCPUs (AMD EPYC).", "Together these used 7.5 vCPU-minutes.", "Of these, the runs added for a study of the band edges with spin–orbit coupling (methods run: r²SCAN+SOC) used 4.0 vCPU-minutes.", "A calculation may also rest on runs that weren't added for it."]}}